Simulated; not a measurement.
{"formula": "Cs4InBr5", "space_group": "I4", "property": "electric field gradients and quadrupole couplings", "method": {"name": "r²SCAN+rVV10", "program": "dft", "known_error": "In our tests on 74 crystals, 83 quadrupole couplings of various elements lay typically 10% from the measured ones, and within 25% four times in five, though small ones can be far off."}, "notes": ["The gradients are for atoms at rest. Vzz is the tensor's principal value of largest size. A coupling is the size of eQVzz/h, for the isotope's tabulated quadrupole moment Q (Stone, IAEA, INDC(NDS)-0833, 2021). A site's number counts its element's sites in the structure's order.", "Spin–orbit coupling is left out, which can move the gradients at and beside In. In our tests it moved some heavy elements' by next to nothing, and Bi's in Bi₂Se₃ by over half.", "The remaining notes are on the crystal's structure and ground state.", "The gap of a halide in r²SCAN+rVV10 is typically 25 to 35% too narrow, by our tests."], "caution": "The crystal's structure or ground state is in some doubt; see the notes after the results.", "structure": {"cell": {"a": 11.077, "c": 7.186}, "sites": [["Cs", "8c", 0.0944, 0.2937, 0], ["In", "2a", 0, 0, 0.541], ["Br", "2a", 0, 0, 0.143], ["Br", "8c", 0.0928, 0.2864, 0.5009]], "relaxed_in": "r²SCAN+rVV10", "starting_structure": "a calculated one from the Alexandria database"}, "values": {"sites": {"Cs": {"Vzz_1e21_V_per_m2": -3.02, "asymmetry": 0.76, "isotope": "133Cs", "quadrupole_coupling_size_MHz": 0.251, "highest_NQR_line_MHz": 0.05}, "In": {"Vzz_1e21_V_per_m2": -8.89, "asymmetry": 0.0, "isotope": "115In", "quadrupole_coupling_size_MHz": 166, "highest_NQR_line_MHz": 27.6}, "Br1": {"Vzz_1e21_V_per_m2": 12.9, "asymmetry": 0.0, "Vzz_axis": "along c (towards a neighbouring In)", "isotope": "79Br", "quadrupole_coupling_size_MHz": 96.0, "highest_NQR_line_MHz": 48.0}, "Br2": {"Vzz_1e21_V_per_m2": 4.2, "asymmetry": 0.15, "Vzz_axis": "along its bonds to Cs and In", "isotope": "79Br", "quadrupole_coupling_size_MHz": 31.3, "highest_NQR_line_MHz": 15.7}}}, "ground_state": {"method": "r²SCAN+rVV10", "program": "dft", "energy_above_hull_meV_per_atom": 56, "magnetic_order": "none"}, "notes_on_the_results": {"notes": ["By Löwdin's projections, Br1's p orbital along the axis of Vzz holds 1.71 electrons, and the two across it 1.83 each on average; Br2's p orbital along the axis of Vzz holds 1.79 electrons, and the two across it 1.82 each on average. These counts move charge from anions to cations, so they compare only between sites with like neighbours, and to about 0.03 electron. In our tests an imbalance of under 0.2 electron followed the gradient poorly.", "The remaining notes are on the crystal's structure and ground state.", "The crystal's relaxation moved far from the starting structure."]}, "run_times": {"this_property": ["r²SCAN+rVV10 single point with electric field gradients (10 atoms, 96 k-points): 38 s on 4 vCPUs (Intel Xeon).", "r²SCAN+rVV10 single point (10 atoms, 96 k-points): 43 s on 4 vCPUs (Intel Xeon).", "Together these used 5.4 vCPU-minutes."]}}